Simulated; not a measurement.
{"formula": "KZnCrF6", "space_group": "P-31c", "property": "lattice thermal conductivity", "of": {"temperature_K": 600}, "method": {"name": "the phonons' Boltzmann equation with three-phonon, four-phonon and isotope scattering but none by spins, and wave-like tunnelling between branches, on forces from r²SCAN+U", "program": "The DFT code, phono3py 4.13 and FourPhonon 1.3, with our own scripts for the force constants", "known_error": "In our tests near 300 K, some in PBEsol, crystals that were too anharmonic for this method or had imaginary modes came out at 0.3 to 4 times the measured value."}, "notes": ["The crystal is taken as perfectly ordered, and any mixing of its elements on one kind of site, as in a solid solution, would usually lower the conductivity, and greatly if their masses differ widely.", "The forces are those of the ferromagnetic state that was calculated, at 0 K. Heat that the spins carry is left out, and so is their scattering of phonons. That scattering would lower the lattice's part, above all where the spins are disordered. In our test at 300 K, MnF₂, MnO and MnTe, and NiO and Fe₂O₃ with a U, came out at 0.7 to 1.4 times their measured conductivities, but Cr₂O₃ at 3.4 times.", "Wavevectors q are in the reciprocal axes of the conventional cell.", "The remaining notes are on the crystal's structure and ground state.", "In our tests on five chlorides and bromides, the gap in r²SCAN with a U was up to 1.5 eV too narrow. We have tested no fluoride, whose gap may be several eV too narrow.", "r²SCAN+U can choose the wrong magnetic order, or give one to a crystal that really has none."], "caution": "Some of these results are doubtful; see the notes after them.", "structure": {"cell": {"a": 5.266, "c": 11.407}, "sites": [["K", "2b", 0, 0, 0], ["Zn", "2c", "1/3", "2/3", 0.25], ["Cr", "2d", "2/3", "1/3", 0.25], ["F", "12i", 0.0168, 0.3802, 0.6563]], "relaxed_in": "r²SCAN+U (U = 1 eV on Cr)", "starting_structure": "a calculated one from the Alexandria database"}, "values": {"conductivity_W_per_m_K": null}, "ground_state": {"method": "r²SCAN+U", "program": "dft", "energy_above_hull_meV_per_atom": 3, "magnetic_order": "ferromagnetic", "kind_of_order_is_decided_in_this_method": false}, "notes_on_the_results": {"notes": ["The conductivity isn't settled, since at 600 K the calculated widths of its phonons are on average 8.3% of their frequencies, and we trust this perturbation theory only up to 8%. The fitted force constants give no imaginary phonon.", "The solution itself came to 1.24 W/(m K), as a mean over directions. That and the figures below may be far off, and count as no values. In our tests, crystals that were too anharmonic mostly came out at 0.4 to 0.9 times their measured conductivities, but CuI at 4 times. The force constants were fitted to the forces in 78 randomly displaced supercells, with Born charges found by perturbation theory with PBEsol+U, on the crystal as relaxed in that, with a U of 2.8 eV on Cr.", "By direction, the solution came to 1.55 W/(m K) in the plane of a and b, and 0.60 along c.", "The heat capacity is 2.60 MJ/(m³ K). In displacements as large as classical thermal motion's, the cubic forces are 28% of the harmonic ones. The strongest bonds set that figure, which says little of a loosely held atom. Over all the modes, most of which carry little heat, the phonons' widths are on average 8.3% of their frequencies. Four-phonon collisions make 21% of the scattering of those that carry the heat.", "Half of the heat is carried by phonons below 54 cm⁻¹, and nine tenths below 189, in a spectrum that reaches 585 and whose widest gap runs from 451 to 505. Half is carried by free paths of over 3.9 nm, in modes that hold 1.5% of the heat capacity. Half is carried by phonons that are faster than 2.1 km/s, and half by those that live longer than 1.9 ps. These medians follow whichever modes still carry the heat, so more scattering can raise them. Those figures are of the mean over directions. In the worst one, half of the heat is carried by modes that hold 0.52% of the heat capacity, and the carriers' velocities have a median component that way of 1.3 km/s, and their lifetimes a median of 2.5 ps. In the best, those are 0.91%, 1.8 km/s and 1.7 ps.", "By frequency, in steps of 50 cm⁻¹ from zero, the shares of the heat are 45, 34, 9, 4, 3 and 1%, with 5% above 300. By branch, counted from the lowest at each wavevector, the first 6 carry 13, 17, 18, 12, 9 and 10%, and the other 48 together 22%.", "These are the 8 modes with the largest shares of the heat on this mesh of 405 wavevectors, each with its number of equivalent wavevectors, its frequency, speed and lifetime, and their joint share: branch 3 at q = (1/9, 0, 0), ×6, 42 cm⁻¹, 5.1 km/s, 5.9 ps, 8.3%; branch 4 at q = (1/9, 0, 1/5), ×12, 46 cm⁻¹, 4.6 km/s, 3.1 ps, 5.8%; branch 2 at q = (1/9, 0, 1/5), ×12, 24 cm⁻¹, 2.6 km/s, 6.8 ps, 4.2%; branch 1 at q = (1/9, 0, 1/5), ×12, 21 cm⁻¹, 2.1 km/s, 6.4 ps, 2.4%; branch 2 at q = (1/9, 0, 0), ×6, 22 cm⁻¹, 2.7 km/s, 5.5 ps, 2.2%; branch 6 at q = (1/9, 1/9, 0), ×6, 71 cm⁻¹, 4.7 km/s, 2.3 ps, 1.9%; branch 1 at q = (1/9, 0, 0), ×6, 16 cm⁻¹, 1.7 km/s, 9.6 ps, 1.6%; branch 2 at q = (1/9, 1/9, 0), ×6, 35 cm⁻¹, 2.5 km/s, 6.4 ps, 1.6%. The modes nearest Γ also stand for the longer waves that the mesh misses, so their shares, and those of the lowest frequencies, depend on the mesh. The four-phonon rates are sampled at random, so the lifetime and share of a mode that is scattered mostly that way can be far off.", "It would be 20% higher without four-phonon scattering, the same with one isotope of each element, and the same by relaxation times. Tunnelling between modes gives 34% of it, or 0.42 W/(m K), which is left out of the shares of the heat above. Our own correction for the longest sound waves, which phono3py's mesh samples poorly, gives 8% of the conductivity. In grains of 100 nm, whose walls scatter every phonon, it is 1.17 W/(m K), or 94% as much. That includes 0.42 W/(m K) of tunnelling, which was calculated again with the walls' scattering added to the modes' widths. Of the heat in those grains, tunnelling aside, half is carried below 57 cm⁻¹ and nine tenths below 192, and the lowest three branches carry 45%. With tunnelling, the conductivity within such a grain is 1.46 W/(m K) along a, 1.46 along b and 0.57 along c. Tunnelling isn't calculated again for the mean values without four-phonon scattering and with one isotope of each element, but is held at 0.42 W/(m K).", "By the fitted force constants, the lowest optical mode at Γ is 46 cm⁻¹, moving the atoms mostly perpendicular to c, with 50% of its kinetic energy on F, 28% on Zn and 22% on Cr; and the lowest mode of the waves that double the cell, at A, is 31 cm⁻¹, moving the atoms mostly perpendicular to c, with 45% of its kinetic energy on F, 26% on Zn and 20% on Cr. Under 40 cm⁻¹ the fit can be off by tens of cm⁻¹, and can hide a weak instability. A mode can be low because its atoms are heavy, so these shares needn't show which atom is held most loosely.", "At 600 K its phonons are strongly damped. Heat then also shifts their frequencies, which is left out, and can change the value by a third or more.", "A separate calculation of its harmonic spectrum, by frozen waves, found no imaginary mode at its own wavevectors.", "The remaining notes are on the crystal's structure and ground state.", "The magnetic order is undecided, since the lowest states are too close to rank with confidence."]}, "run_times": {"this_property": ["Drawing of randomly displaced supercells: 2 s on 4 vCPUs (AMD EPYC).", "r²SCAN+U single point, 82 runs (spin-polarised): from 7 s (54 atoms, 4 k-points) to 97 s (90 atoms, 6 k-points) on 16 vCPUs, summing to 38 min.", "PBEsol+U single point, 2 runs (18 atoms, spin-polarised): 12 s (48 k-points) and 26 s (196 k-points) on 4 vCPUs (Intel Xeon).", "PBEsol+U relaxation (18 atoms, 48 k-points, spin-polarised, 4 steps): 7 s on 16 vCPUs (Intel Xeon).", "PBEsol+U single point with band energies, 2 runs (18 atoms, 196 k-points, spin-polarised): 11 s (bands at 31 k-points) and 16 s (bands at 37 k-points) on 16 vCPUs (Intel Xeon).", "PBEsol+U DFPT permittivity and Born charges with their ground state (18 atoms, 48 k-points, further k-points of its own for the field's response, spin-polarised): 37 s on 16 vCPUs (Intel Xeon).", "phono3py and FourPhonon, phonon Boltzmann transport with three-phonon scattering and randomly sampled four-phonon processes, after a fit of force constants to given forces (18 atoms, 405 three-phonon q-points): 3.5 min on 16 vCPUs (AMD EPYC).", "Together these used 12 vCPU-hours."]}}